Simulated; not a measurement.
{"formula": "Na5PaO5", "space_group": "C2/m", "property": "spin–orbit splittings at the band edges", "method": {"name": "r²SCAN with spin–orbit coupling", "program": "dft", "known_error": "In our tests on 11 semiconductors with no atom heavier than tellurium, r²SCAN's split-off energies were typically 5% under the measured ones (in Carrier and Wei, arXiv:cond-mat/0403409), while its gaps are usually too narrow, and its spin splittings have had only one test against measurement (Sakano et al., arXiv:1205.3005)."}, "notes": ["The bands, and so the gap, were made self-consistent with spin–orbit coupling, with no atom moved.", "The crystal has an inversion, which with time reversal keeps every level twofold, so no band's spins are split.", "Coordinates of k are in the reciprocal axes of the conventional cell.", "The remaining notes are on the crystal's structure and ground state.", "Few compounds of Pa have been made, so a missing competing phase is likelier than usual.", "Where empty 5f levels set the gap, that in r²SCAN can be far narrower than a hybrid functional's, and we haven't tested it against measurement.", "With spin–orbit coupling a gap in r²SCAN is usually too narrow, so it needn't be nearer the real one than the gap without."], "structure": {"cell": {"a": 11.064, "b": 4.599, "c": 6.623, "beta": 108.7}, "sites": [["Na", "2a", 0, 0, 0], ["Na", "4i", 0.296, 0, 0.1643], ["Na", "4i", 0.3179, 0, 0.6441], ["Pa", "2c", 0, 0, 0.5], ["O", "2d", 0, 0.5, 0.5], ["O", "4i", 0.1395, 0, 0.3358], ["O", "4i", 0.1504, 0, 0.8059]], "relaxed_in": "r²SCAN", "starting_structure": "a calculated one from the Alexandria database"}, "values": {"r²SCAN_gap_without_the_coupling_eV": 2.94, "r²SCAN_gap_with_the_coupling_eV": 2.68, "valence_top_at": "zone-boundary point k = (1, 0, −0.5)", "conduction_bottom_at": "Γ", "valence_spin_splitting_meV": 0, "valence_spin_splitting_coefficient_α_eV_Å": 0, "conduction_spin_splitting_meV": 0, "conduction_spin_splitting_coefficient_α_eV_Å": 0}, "ground_state": {"method": "r²SCAN", "program": "dft", "energy_above_hull_meV_per_atom": 0, "magnetic_order": "none"}, "notes_on_the_results": {"notes": ["Without the coupling, the valence edge at the zone-boundary point k = (1, 0, −0.5) has three levels within 358 meV. With it, the second pair of levels there lies 162 meV lower than the first, and the third 870 meV lower. The closest fit to one threefold level has a split-off energy of 746 meV. That doesn't count as a value, since levels so far apart may be unrelated, and fit by chance.", "Without the coupling, the conduction edge isn't a threefold level that lies clear of the other bands, so it gets no split-off energy."]}, "run_times": {"this_property": ["r²SCAN+SOC single point with band energies (11 atoms, 60 k-points, with a search for the band edges over many further k-points): 6 s on 16 vCPUs (AMD EPYC)."]}}